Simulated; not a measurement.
{"solid": "Rh5Si3", "about": "A crystal that was tested as a rival to conductors in their atomic layer deposition. It may be unstable, or no solid at these temperatures. It was relaxed from a database's structure, with no shaking. No other forms were searched, so this needn't be the lowest or the usual one.", "method": "Plane-wave PAW DFT, with no Hubbard U or spin–orbit coupling. rev-vdW-DF2 made the structures, and the other functionals are single points on those. Each energy had a search for lower electronic states, and is extrapolated to no smearing. optB88-vdW is close kin to rev-vdW-DF2, so their agreement shows little, and RPBE has no dispersion, which leaves layered and molecular crystals strained or unbound. Every functional's thermal terms come from rev-vdW-DF2's harmonic phonons (by phonopy), at a fixed volume, with no electronic, magnetic or configurational entropy. Melting, sublimation and other changes of phase are ignored.", "lab_check": "Against 26 measured enthalpies of formation of silicides and aluminides, the mean absolute error was 0.032 eV an atom (5.9% of the mean size) in rev-vdW-DF2, 0.046 (8.6%) in r²SCAN+rVV10, 0.049 (9.1%) in optB88-vdW and 0.026 (4.8%) in RPBE. In rev-vdW-DF2, 226 differences between them of over 0.1 eV an atom (0.29 on average) were 15% off, and 100% had the right sign. So rev-vdW-DF2 met our pass mark (0.07 eV an atom and 15%, with differences under 50% off and 85% right in sign). Other solids weren't checked.", "formation_in_eV_an_atom": {"from": "solid Rh and solid Si", "static_energy": {"rev-vdW-DF2": -0.717, "r²SCAN+rVV10": -0.778, "optB88-vdW": -0.657, "RPBE": -0.733}, "agreement_on_that": "The methods agree on the sign, and range over 0.12 eV an atom, or 17% of their mean.", "enthalpy_at_298_K": {"rev-vdW-DF2": -0.719, "r²SCAN+rVV10": -0.78, "optB88-vdW": -0.659, "RPBE": -0.735}, "free_energy_at_200_°C": {"rev-vdW-DF2": -0.731, "r²SCAN+rVV10": -0.792, "optB88-vdW": -0.671, "RPBE": -0.747}, "free_energy_at_300_°C": {"rev-vdW-DF2": -0.734, "r²SCAN+rVV10": -0.794, "optB88-vdW": -0.674, "RPBE": -0.75}, "free_energy_at_400_°C": {"rev-vdW-DF2": -0.736, "r²SCAN+rVV10": -0.797, "optB88-vdW": -0.676, "RPBE": -0.752}}, "in_rev-vdW-DF2": {"space_group": "Pbam (55)", "volume_in_Å³_an_atom": 13.37, "shortest_distances_in_Å": {"Rh–Rh": 2.785, "Rh–Si": 2.348, "Si–Si": 3.312}, "structure": {"cell": {"a_Å": 5.359, "b_Å": 10.258, "c_Å": 3.89, "alpha": 90.0, "beta": 90.0, "gamma": 90.0}, "fractional_positions": "Si 0.0964 0.6543 0.5000; Si 0.9036 0.3457 0.5000; Si 0.5964 0.8457 0.5000; Si 0.4036 0.1543 0.5000; Si 0.5000 0.5000 0.0000; Si 0.0000 0.0000 0.0000; Rh 0.3333 0.3925 0.5000; Rh 0.6667 0.6075 0.5000; Rh 0.8333 0.1075 0.5000; Rh 0.1667 0.8925 0.5000; Rh 0.3397 0.7130 0.0000; Rh 0.6603 0.2870 0.0000; Rh 0.8397 0.7870 0.0000; Rh 0.1603 0.2130 0.0000; Rh 0.5000 0.0000 0.0000; Rh 0.0000 0.5000 0.0000"}, "phonons": {"atoms_in_the_supercell": 64, "highest_in_cm⁻¹_with_no_LO–TO_splitting": 421, "zero_point_energy_in_eV_an_atom": 0.039, "entropy_at_298_K_in_J/K_a_mole_of_formula_units": 235.7}}, "run_times": ["rev-vdW-DF2 relaxation of a crystal (16 atoms): 11 s on 16 vCPUs (AMD EPYC).", "rev-vdW-DF2 single point, with a search for lower electronic states (16 atoms): 27 s on 16 vCPUs (AMD EPYC).", "r²SCAN+rVV10 single point, with a search for lower electronic states (16 atoms): 43 s on 16 vCPUs (AMD EPYC).", "optB88-vdW single point, with a search for lower electronic states (16 atoms): 28 s on 16 vCPUs (AMD EPYC).", "RPBE single point, with a search for lower electronic states (16 atoms): 22 s on 16 vCPUs (AMD EPYC).", "rev-vdW-DF2 forces for phonopy's finite displacements, in the DFT code (64 atoms): 237 s on 16 vCPUs (AMD EPYC)."]}